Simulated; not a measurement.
{"material": "amorphous Hf₇₃Si₁₅Bi₁₂ oxide", "family": "optical oxide films and glasses", "design": {"base": "Hf", "second": "Bi", "second_percent": 12, "third": "Si", "third_percent": 15, "fourth": null, "fourth_percent": 0}, "nominal_atomic_percent": {"Bi": 4.08, "Hf": 24.83, "O": 65.99, "Si": 5.1}, "method": "One cell of this glass, which learned potentials quenched from the melt and DFT then relaxed. One cell's values scatter about the glass's. Springs kept the hot anions from pairing. So fast a quench leaves more disorder than a real glass has, and the composition may really crystallise or unmix. VASP then calculated the cells in r²SCAN+rVV10 at one k-point, without spin. A cell counts as relaxed if no force is over 0.15 eV/Å. A learned potential proposes how the ions follow a strain or a field, and directions in which it slides are pinned. That can leave one cell's modulus a fifth too high. The moduli are Voigt's averages, an upper bound. Neighbours are counted within 1.32 times the cation's usual distance to its three nearest anions, and their means are over the cations. The mean bond length averages each kind of bond's median. The formation energy is from the elements' crystals and molecules, whose runs had their own cutoff and k-meshes, with no correction. The electrons' responses are plain r²SCAN's. The spectrum is of independent electrons on a finer mesh, with the empty bands raised by HSE06's shift. Tauc's line is fitted where α is 30,000 to 200,000 per cm, and no gap is given where it ends well below the cells' lowest transitions. The index is at 633 nm, from ε∞ in a finite field, with that spectrum's dispersion.", "check_against_measurements": {"summary": "Against measurements on dense films and bulk glasses of oxides and oxynitrides, this method's mean error, and its root-mean-square error in a change, were: density 1% low and 5% (45 cases); Young's modulus 18% low and 21% (29 cases); index 1% high and 3% (34 cases); dielectric constant κ 3% low and 37% (76 cases); Tauc gap 13% low and 23% (31 cases, and 1 with no value). Over amorphous materials of all sorts, they were 1% high and 2% for 50 bond lengths, and 1% high and 13% for 53 coordination numbers. No formation energy or thermal conductivity was compared.", "properties": {"density": {"bar": "met", "least_change_taken_as_resolved": "12%"}, "Young's modulus": {"bar": "missed, with an error in a change of 21% (23% among films), against a bar of 11% and 64% for predicting no change", "least_change_taken_as_resolved": "26%"}, "refractive index": {"bar": "missed, with an error in a change of 4.1% among films, against a bar of 3.5% and 19% for predicting no change", "least_change_taken_as_resolved": "7%"}, "dielectric constant κ": {"bar": "missed, with an error in a change of 37% (45% among films), against a bar of 15% and 90% for predicting no change", "least_change_taken_as_resolved": "57%"}, "Tauc gap": {"bar": "missed, with an error in a change of 23%, against a bar of 9% and 39% for predicting no change", "least_change_taken_as_resolved": "26%"}, "mean bond length": {"bar": "missed, with an error in a change of 2.7% among films, against a bar of 2% and 22% for predicting no change", "least_change_taken_as_resolved": "4%"}, "mean coordination number": {"bar": "missed, with an error in a change of 13% (15% among films), against a bar of 10% and 69% for predicting no change", "least_change_taken_as_resolved": "17%"}}}, "atoms_in_the_cell": {"Bi": 4, "Hf": 24, "O": 64, "Si": 5}, "density_g_per_cm3": 8.183, "youngs_modulus_gpa": 123.004, "mean_coordination": 5.97, "mean_bond_length_angstrom": 2.086, "formation_energy_ev_per_atom": -3.351, "bulk_modulus_gpa": 110.153, "shear_modulus_gpa": 46.809, "failures": [], "structure_from_the_learned_potential": {"cubic_cell_side_angstrom": 10.871, "positions_angstrom": {"Bi": [[9.483, 1.16, 6.668], [4.081, 8.15, 3.3], [5.15, 6.516, 8.731], [4.258, 0.527, 1.479]], "Hf": [[4.605, 0.867, 8.87], [7.289, 7.248, 3.442], [6.541, 3.919, 7.091], [9.847, 4.29, 3.4], [1.563, 0.984, 8.805], [7.375, 10.438, 9.695], [9.618, 4.947, 0.228], [1.12, 10.238, 3.516], [2.792, 4.091, 3.234], [1.406, 6.423, 1.572], [8.583, 1.308, 2.329], [3.053, 8.937, 6.762], [10.209, 4.331, 7.194], [2.278, 9.373, 0.394], [3.185, 0.756, 5.184], [9.519, 1.992, 10.026], [1.285, 6.239, 9.031], [0.856, 1.886, 1.726], [6.176, 4.582, 1.589], [3.204, 3.899, 10.799], [8.692, 7.171, 8.486], [6.245, 9.355, 6.41], [1.815, 6.107, 5.566], [3.226, 3.737, 7.387]], "O": [[4.79, 5.052, 7.126], [4.169, 9.261, 0.992], [3.117, 5.166, 9.175], [8.637, 6.71, 10.573], [4.782, 1.628, 4.379], [6.791, 8.443, 10.025], [10.478, 0.439, 2.371], [5.782, 0.617, 10.453], [1.502, 8.451, 2.171], [0.269, 7.33, 5.056], [0.021, 10.626, 7.766], [2.2, 7.209, 7.444], [3.188, 0.383, 10.386], [9.157, 2.523, 3.836], [5.898, 6.043, 2.984], [6.749, 2.372, 2.636], [10.429, 5.852, 1.976], [1.917, 0.062, 1.619], [8.72, 8.299, 4.751], [1.862, 7.443, 10.616], [10.295, 10.325, 4.742], [7.553, 8.065, 1.7], [6.04, 8.437, 4.483], [1.75, 1.298, 3.831], [1.396, 4.814, 7.362], [2.94, 2.558, 9.154], [8.491, 3.353, 6.958], [0.904, 5.0, 10.823], [10.185, 5.48, 8.919], [4.481, 10.269, 5.986], [4.884, 8.115, 7.33], [2.003, 5.94, 3.507], [6.148, 6.19, 0.318], [8.389, 0.72, 0.305], [8.163, 4.72, 1.787], [1.882, 10.022, 5.496], [8.605, 3.669, 9.95], [3.014, 10.475, 8.155], [5.103, 3.687, 0.116], [2.899, 4.277, 5.29], [3.168, 7.586, 5.158], [7.656, 8.324, 7.345], [0.844, 3.618, 2.88], [9.877, 2.843, 1.207], [7.125, 5.68, 8.183], [2.785, 2.654, 1.511], [7.871, 10.578, 5.788], [10.79, 7.876, 8.449], [0.639, 1.687, 10.51], [10.783, 2.449, 8.142], [4.816, 3.803, 3.048], [10.751, 4.621, 5.256], [8.047, 10.456, 3.211], [6.435, 3.546, 5.154], [2.562, 1.855, 6.798], [3.124, 5.274, 1.459], [6.087, 10.583, 8.106], [8.477, 0.94, 8.576], [5.229, 2.57, 7.816], [8.765, 5.979, 4.197], [9.334, 6.313, 6.695], [9.129, 9.307, 9.438], [3.435, 10.154, 3.499], [0.875, 9.98, 9.896]], "Si": [[5.778, 2.776, 3.902], [7.232, 7.379, 0.287], [9.615, 6.948, 5.231], [10.626, 9.435, 8.866], [8.76, 9.962, 4.559]]}}, "structure_relaxed_by_dft": {"cubic_cell_side_angstrom": 10.844, "positions_angstrom": {"Bi": [[9.456, 1.182, 6.598], [4.089, 8.115, 3.271], [5.115, 6.518, 8.728], [4.248, 0.528, 1.511]], "Hf": [[4.595, 0.874, 8.876], [7.272, 7.218, 3.434], [6.521, 3.933, 7.079], [9.818, 4.271, 3.403], [1.553, 0.988, 8.769], [7.365, 10.41, 9.653], [9.597, 4.927, 0.229], [1.127, 10.199, 3.498], [2.775, 4.048, 3.246], [1.414, 6.399, 1.585], [8.565, 1.294, 2.298], [3.048, 8.921, 6.733], [10.179, 4.329, 7.197], [2.295, 9.349, 0.39], [3.164, 0.775, 5.186], [9.485, 1.99, 9.974], [1.278, 6.233, 9.018], [0.85, 1.873, 1.716], [6.143, 4.565, 1.581], [3.176, 3.881, 10.777], [8.661, 7.175, 8.488], [6.231, 9.355, 6.39], [1.82, 6.091, 5.559], [3.22, 3.735, 7.377]], "O": [[4.775, 5.059, 7.089], [4.182, 9.209, 1.006], [3.114, 5.135, 9.146], [8.613, 6.685, 10.567], [4.775, 1.629, 4.376], [6.788, 8.386, 9.947], [10.452, 0.429, 2.369], [5.775, 0.591, 10.448], [1.507, 8.426, 2.178], [0.274, 7.317, 5.059], [0.016, 10.612, 7.737], [2.224, 7.196, 7.452], [3.188, 0.348, 10.373], [9.141, 2.492, 3.834], [5.857, 6.04, 2.973], [6.744, 2.365, 2.621], [10.408, 5.825, 1.979], [1.915, 0.054, 1.616], [8.693, 8.28, 4.745], [1.881, 7.415, 10.602], [10.269, 10.301, 4.722], [7.514, 8.057, 1.695], [6.034, 8.425, 4.461], [1.76, 1.314, 3.806], [1.381, 4.821, 7.354], [2.955, 2.525, 9.142], [8.463, 3.34, 6.95], [0.922, 4.978, 10.803], [10.155, 5.47, 8.925], [4.468, 10.257, 5.952], [4.884, 8.111, 7.302], [2.005, 5.909, 3.515], [6.107, 6.175, 0.311], [8.371, 0.71, 0.288], [8.13, 4.725, 1.789], [1.867, 10.015, 5.478], [8.554, 3.663, 9.924], [3.022, 10.475, 8.117], [5.081, 3.663, 0.104], [2.891, 4.244, 5.296], [3.157, 7.572, 5.147], [7.669, 8.349, 7.318], [0.835, 3.611, 2.859], [9.841, 2.837, 1.199], [7.103, 5.688, 8.176], [2.786, 2.62, 1.51], [7.846, 10.585, 5.752], [10.774, 7.855, 8.42], [0.628, 1.672, 10.482], [10.753, 2.463, 8.135], [4.803, 3.789, 3.038], [10.722, 4.602, 5.25], [8.015, 10.421, 3.18], [6.437, 3.555, 5.135], [2.504, 1.866, 6.792], [3.125, 5.244, 1.469], [6.064, 10.572, 8.081], [8.455, 0.926, 8.53], [5.208, 2.578, 7.779], [8.748, 5.958, 4.197], [9.314, 6.299, 6.7], [9.122, 9.277, 9.441], [3.42, 10.137, 3.487], [0.903, 9.949, 9.853]], "Si": [[5.774, 2.771, 3.892], [7.204, 7.356, 0.286], [9.588, 6.936, 5.234], [10.609, 9.416, 8.837], [8.733, 9.937, 4.531]]}}, "run_times": ["melt and quench on the learned potential PET-MAD-S 1.6 (with VASP's single points, to correct its pressure), 6 runs (97 to 100 atoms): 5,020 to 6,622 s each on 4 vCPUs (AMD EPYC, Intel Xeon).", "r²SCAN+rVV10 relaxation in VASP, 6 runs (97 to 100 atoms): 252 to 493 s each on 16 vCPUs (AMD EPYC, Intel Xeon).", "r²SCAN response to a field in VASP, 4 runs (97 to 100 atoms): 847 to 1,348 s each on 16 vCPUs (Intel Xeon).", "r²SCAN response to a field in VASP (again, by damped steps, as the Born charges had missed their sum rule), 4 runs (97 to 100 atoms): 1,319 to 1,554 s each on 16 vCPUs (AMD EPYC).", "r²SCAN+rVV10 force constants in VASP, 4 runs (97 to 100 atoms): 418 to 535 s each on 16 vCPUs (AMD EPYC, Intel Xeon).", "r²SCAN+rVV10 elastic constants in VASP, 6 runs (97 to 100 atoms): 749 to 1,390 s each on 16 vCPUs (AMD EPYC, Intel Xeon).", "HSE06 levels in VASP, 4 runs (97 to 100 atoms): 172 to 253 s each on 16 vCPUs (Intel Xeon).", "r²SCAN optical spectrum in VASP, 4 runs (97 to 100 atoms): 739 to 940 s each on 16 vCPUs (AMD EPYC, Intel Xeon)."]}